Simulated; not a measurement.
{"formula": "Sr3Ni2O5", "space_group": "Immm", "property": "effective masses", "method": {"name": "r²SCAN+U without spin–orbit coupling or phonons, as the bare bands' conductivity masses, averaged over each edge's carriers at 300 K", "program": "The DFT code and BoltzTraP2 26.3.1", "known_error": "We have no test on the edges of a gap that may lie between d levels, whose masses depend strongly on the functional and the U."}, "notes": ["A carrier's mass is the harmonic mean over directions.", "The distance to the next band is the least at one k-point, among the states within 0.1 eV of the edge.", "Values are capped at 50 mₑ. A heavier mass is only rough, and the interpolation's noise can make it far too light.", "Coordinates of k are in the reciprocal axes of the conventional cell.", "The remaining notes are on the crystal's structure and ground state.", "In a compound of low-spin Fe, Co or Ni without moments, the gap in r²SCAN+U can be too wide as well as too narrow."], "caution": "Some of these results are doubtful; see the notes after them.", "values": {"electron_mass_mₑ": 0.84, "electron_masses_by_direction_mₑ": {"along b": 0.31, "along c": 3.8, "along a": 13}, "electron_density_of_states_mass_mₑ": 2.1, "effective_density_of_conduction_states_at_300_K_per_cm3": 7.6e+19, "conduction_bottom_at": "Γ", "distance_to_the_next_conduction_band_eV": 0.39, "hole_mass_mₑ": 2.6, "hole_masses_by_direction_mₑ": {"along b": 1.0, "along a": 5.1, "along c": "over 50"}, "hole_density_of_states_mass_mₑ": 5.3, "effective_density_of_valence_states_at_300_K_per_cm3": 3.1e+20, "valence_top_at": "zone-boundary point k = (0, 0.5, 0.5)", "distance_to_the_next_valence_band_eV": 0.01}, "structure": {"cell": {"a": 3.545, "b": 3.801, "c": 20.118}, "sites": [["Sr", "2a", 0, 0, 0], ["Sr", "4i", 0, 0, 0.1849], ["Ni", "4i", 0, 0, 0.4043], ["O", "2c", 0.5, 0.5, 0], ["O", "4i", 0, 0, 0.3104], ["O", "4j", 0.5, 0, 0.0951]], "relaxed_in": "r²SCAN+U (U = 2.4 eV on Ni)", "starting_structure": "a calculated one from the Open Quantum Materials Database"}, "ground_state": {"method": "r²SCAN+U", "program": "dft", "energy_above_hull_meV_per_atom": 96, "magnetic_order": "none"}, "notes_on_the_results": {"notes": ["Holes, whose edge lies at the zone-boundary point k = (0, 0.5, 0.5): 1.04 mₑ along b, 5.13 along a and 57 along c, with a harmonic mean of 2.56. Their density-of-states mass, with all bands and valleys, is 5.32 mₑ. At the edge's own wavevector, the next band lies 0.10 eV lower. Among the states within 0.1 eV of the edge, that vertical distance falls to about 0.01 eV.", "The gap of these bands, 0.87 eV, is well under HSE06's with spin–orbit coupling, 2.34, but HSE06 can overstate the gaps of such compounds, so either may be the nearer."]}, "run_times": {"this_property": ["r²SCAN+U single point with band energies, 2 runs (10 atoms, 288 k-points): 25 s (bands at 82 k-points) and 26 s (bands at 1 k-point) on 4 vCPUs (AMD EPYC).", "r²SCAN+U single point with band energies, 4 runs (10 atoms, 288 k-points): from 14 s (bands at 256 k-points) to 37 s (bands at 320 k-points) on 16 vCPUs (AMD EPYC), summing to 81 s.", "BoltzTraP2, band interpolation and Boltzmann transport (10 atoms, 7 bands, 584 irreducible k-points): 9 s on 4 vCPUs (Intel Xeon).", "Together these used 26 vCPU-minutes."]}}